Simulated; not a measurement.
{"formula": "BaGa2SnSe6", "space_group": "C2/c", "property": "orbital make-up of the electronic states", "method": {"name": "r²SCAN+rVV10, with Löwdin's projections of the states", "program": "our DFT code", "known_error": "In our tests on 61 crystals, our DFT code and VASP agreed within 0.05 eV on a centre and 1 point on a share nine times in ten, but another choice of orbitals often changes a share by 10 to 60% of itself, and typically moves a centre by 0.1 eV, or by 0.3 for an early metal's d and 0.7 for a metal's p."}, "notes": ["Our DFT code projects the states on free atoms' orbitals, made orthogonal by Löwdin's method, and our own script averages over energy, so counts and shares are approximate.", "A shell's centre is the mean energy of the middle 80% of its filled states, over all its element's atoms, and its marks are the means around their 10% and 90% points. Its count includes its share of the bonds, so a formally empty shell has one too.", "Energies are from the valence-band top, and states are counted down to −17 eV. A shell may have gaps between its marks, so its centre is a mean and needn't be a level. Weight in a distant band can pull a mark far out, and the centre too.", "The shares of the highest filled and the lowest empty state are means over any states that are degenerate with them. Those within 0.3 eV can differ, since a flatter band nearby can outweigh that state.", "The rest of the states lies in shells that aren't named, such as most elements' outer s, or in no orbital, as between the atoms. Most metals' empty p shells aren't projected on, so their neighbours' counts and shares take in part of that weight.", "The empty d shell of Ba is projected on for the shares, and not for the counts.", "The d shell of Ba is wide enough to take in part of the neighbours' states, so its weight in the filled states can be too high.", "These states are calculated without spin–orbit coupling, which would split Ba 5p, Se 4p and Sn 5p."], "caution": "The crystal's structure or ground state is in some doubt; see the notes after the results.", "structure": {"cell": {"a": 13.845, "b": 12.475, "c": 7.22, "beta": 113.2}, "sites": [["Ba", "4e", 0, 0.1745, 0.25], ["Ga", "8f", 0.2157, 0.0868, 0.8129], ["Sn", "4e", 0, 0.6598, 0.25], ["Se", "8f", 0.1002, 0.4133, 0.1117], ["Se", "8f", 0.1313, 0.0348, 0.0278], ["Se", "8f", 0.1564, 0.2654, 0.6842]], "relaxed_in": "r²SCAN+rVV10", "starting_structure": "a calculated one from the Alexandria database"}, "values": {"filled_shells": {"Ba 5p": {"electrons_per_atom": 6.0, "centre_eV": -12.24, "lower_mark_eV": -13.1, "upper_mark_eV": -11.7}, "Ga 4s": {"electrons_per_atom": 1.0, "centre_eV": -7.14, "lower_mark_eV": -13.2, "upper_mark_eV": -4.2}, "Ga 4p": {"electrons_per_atom": 1.7, "centre_eV": null, "lower_mark_eV": null, "upper_mark_eV": -1.6}, "Sn 5s": {"electrons_per_atom": 1.3, "centre_eV": -7.78, "lower_mark_eV": -13.2, "upper_mark_eV": -5.2}, "Sn 5p": {"electrons_per_atom": 2.0, "centre_eV": null, "lower_mark_eV": null, "upper_mark_eV": -1.8}, "Se 4p": {"electrons_per_atom": 4.6, "centre_eV": -2.01, "lower_mark_eV": -5.0, "upper_mark_eV": -0.5}}, "shares_within_0.3_eV_of_the_valence_band_top_percent": {"Se 4p": 94, "Ba 5d": 2, "Ga 4p": 1, "the rest": 3}, "shares_within_0.3_eV_of_the_conduction_band_bottom_percent": {"Se 4p": 54, "Sn 5s": 25, "Ga 4p": 4, "Ba 5d": 2, "Ga 4s": 2, "Sn 5p": 2, "the rest": 11}, "shares_of_the_highest_filled_state_percent": {"Se 4p": 96, "Ga 4p": 1, "the rest": 3}, "shares_of_the_lowest_empty_state_percent": {"Se 4p": 51, "Sn 5s": 24, "Ga 4s": 3, "Ga 4p": 3, "Ba 5d": 2, "Sn 5p": 1, "the rest": 16}}, "ground_state": {"method": "r²SCAN+rVV10", "program": "our DFT code", "energy_above_hull_meV_per_atom": 91, "magnetic_order": "none"}, "notes_on_the_results": {"notes": ["Part of Ga 4p lies far down, among the s bands, which pull its lower mark down to −12.8 eV, and can pull its centre too, which comes out at −5.53 eV, so neither is given as a value.", "Part of Sn 5p lies far down, among the s bands, which pull its lower mark down to −12.7 eV, and can pull its centre too, which comes out at −4.87 eV, so neither is given as a value.", "The highest energy at which Ba 5p holds most of the states is −11.91 eV, with no empty range between that and the next filled states.", "The remaining notes are on the crystal's structure and ground state.", "At its size, the gap in r²SCAN+rVV10 is typically 20 to 40% too narrow, by our tests, and can be under half the real one."]}, "run_times": {"this_property": ["Our DFT code, r²SCAN+rVV10 single point with density of states, 2 runs (20 atoms, 36 k-points, 441-point k-mesh for the density of states): 94 s to 1.8 min each on 16 vCPUs (AMD EPYC).", "Of these, the runs added for the analysis of the shells (methods run: r²SCAN+rVV10) used 29 vCPU-minutes.", "Of these, the runs added for the analysis of the band edges (methods run: r²SCAN+rVV10) used 25 vCPU-minutes.", "A calculation may also rest on runs that weren't added for it."]}}